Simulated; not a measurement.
{"material": "amorphous Si₆₄C₁₉H₁₀N₇ at 2.044 g/cm³", "family": "covalent amorphous films", "design": {"base": "Si", "second": "H", "second_percent": 10, "third": "N", "third_percent": 7, "fourth": "C", "fourth_percent": 19, "packing": 84}, "nominal_atomic_percent": {"C": 19.0, "H": 10.0, "N": 7.0, "Si": 64.0}, "method": "One cell of this glass, which learned potentials quenched from the melt and DFT then relaxed. One cell's values scatter about the glass's. Springs hindered gas molecules from forming while it was hot, and where there is Si they also hinder any O from bonding to C or H. The density is an input. So fast a quench leaves far more dangling bonds than a real film has, and the composition may really crystallise or unmix. VASP then calculated the cells in r²SCAN+rVV10 at one k-point, without spin. A cell counts as relaxed if no force is over 0.15 eV/Å. A learned potential proposes how the ions follow a strain or a field, and directions in which it slides are pinned. That can leave one cell's modulus a fifth too high. The moduli are Voigt's averages, an upper bound. Neighbours are counted within 0.4 Å of the sum of their covalent radii but not across four-membered rings, and their means are over the atoms other than hydrogen. The mean bond length averages each kind of bond's median, and leaves out bonds to hydrogen. The formation energy is from the elements' crystals and molecules, whose runs had their own cutoff and k-meshes, with no correction. The electrons' responses are plain r²SCAN's. The spectrum is of independent electrons on a finer mesh, with the empty bands raised by HSE06's shift. The index is at 633 nm, from ε∞ in a finite field, with that spectrum's dispersion. A defect's absorption can pull a cell's index below √ε∞.", "check_against_measurements": {"summary": "Against measurements on deposited films, at their measured densities, this method's mean error, and its root-mean-square error in a change, were: Young's modulus 15% high and 31% (9 cases, and 4 with no value); index 31% high and 76% (10 cases, and 7 with no value); dielectric constant κ 4% low and 23% (13 cases, and 1 with no value). Over amorphous materials of all sorts, they were 1% high and 2% for 50 bond lengths, and 1% high and 13% for 53 coordination numbers. The index did no better than predicting no change. No formation energy or thermal conductivity was compared.", "properties": {"Young's modulus": {"bar": "missed, with an error in a change of 31%, against a bar of 22% and 143% for predicting no change", "least_change_taken_as_resolved": "37%"}, "dielectric constant κ": {"bar": "missed, with an error in a change of 23%, against a bar of 15% and 40% for predicting no change", "least_change_taken_as_resolved": "27%"}, "mean bond length": {"bar": "missed, with an error in a change of 2.7% among films, against a bar of 2% and 22% for predicting no change", "least_change_taken_as_resolved": "4%"}, "mean coordination number": {"bar": "missed, with an error in a change of 13% (15% among films), against a bar of 10% and 69% for predicting no change", "least_change_taken_as_resolved": "17%"}}, "failed": {"refractive index": "an error in a change of 76%, against a bar of 3.5% and 18% for predicting no change"}}, "atoms_in_the_cell": {"C": 20, "H": 11, "N": 7, "Si": 68}, "density_g_per_cm3": 2.044, "youngs_modulus_gpa": 96.316, "mean_coordination": 3.8, "mean_bond_length_angstrom": 2.108, "formation_energy_ev_per_atom": 0.144, "pressure_gpa": -4.855, "bulk_modulus_gpa": 48.947, "shear_modulus_gpa": 41.089, "failures": [], "structure_from_the_learned_potential": {"cubic_cell_side_angstrom": 12.243, "positions_angstrom": {"C": [[3.031, 9.09, 10.039], [10.28, 5.026, 11.313], [11.035, 2.718, 1.194], [0.488, 10.605, 10.223], [0.247, 7.6, 11.154], [10.384, 0.409, 11.16], [2.989, 1.937, 11.108], [1.178, 9.681, 0.871], [5.19, 1.755, 9.163], [10.6, 12.062, 2.234], [8.873, 10.178, 6.6], [2.544, 5.278, 10.755], [2.819, 12.088, 8.626], [5.527, 10.81, 9.692], [0.009, 5.423, 9.06], [0.823, 0.515, 0.202], [0.253, 1.238, 9.23], [2.322, 3.126, 8.588], [9.694, 0.724, 7.864], [11.996, 11.023, 7.307]], "H": [[6.447, 10.848, 0.095], [7.508, 7.735, 6.631], [11.643, 8.606, 6.023], [5.342, 2.155, 0.751], [9.223, 7.81, 2.106], [5.124, 0.376, 12.219], [5.114, 7.402, 10.529], [7.479, 0.477, 11.145], [1.642, 9.453, 6.124], [11.364, 7.941, 1.454], [7.603, 5.036, 2.498]], "N": [[9.986, 7.195, 9.453], [9.94, 10.245, 9.377], [0.539, 5.275, 0.766], [3.124, 11.209, 11.507], [10.719, 10.004, 12.18], [0.385, 3.305, 11.065], [0.679, 8.29, 8.28]], "Si": [[1.878, 0.959, 5.846], [7.63, 11.876, 3.894], [9.082, 6.123, 8.356], [2.083, 0.67, 1.691], [1.506, 6.381, 12.015], [10.606, 1.422, 9.53], [3.081, 6.066, 9.024], [2.927, 4.656, 5.51], [7.441, 4.263, 1.228], [7.361, 11.357, 6.144], [1.337, 11.059, 11.836], [4.34, 7.916, 9.345], [10.11, 11.053, 7.786], [12.092, 12.048, 5.664], [10.847, 4.597, 8.112], [9.465, 0.984, 3.349], [3.782, 9.409, 11.774], [5.512, 1.673, 7.291], [7.924, 8.824, 7.565], [1.348, 10.434, 2.626], [9.142, 10.131, 4.683], [11.244, 6.398, 10.324], [8.363, 5.611, 11.682], [0.75, 5.53, 5.875], [11.837, 3.037, 3.013], [2.508, 8.256, 1.064], [9.608, 10.814, 1.099], [0.957, 2.233, 7.676], [1.041, 6.581, 7.985], [8.746, 0.459, 12.11], [3.328, 1.622, 9.324], [2.882, 8.538, 3.389], [4.999, 3.566, 1.077], [1.094, 1.741, 11.004], [11.891, 8.755, 0.341], [10.897, 10.878, 10.702], [3.795, 3.812, 11.256], [8.351, 8.909, 1.594], [5.736, 9.503, 8.255], [7.843, 8.198, 11.605], [7.778, 0.742, 7.721], [2.783, 2.928, 2.267], [9.118, 8.693, 9.597], [11.334, 0.884, 0.709], [7.566, 4.666, 9.674], [11.663, 3.462, 6.296], [9.094, 2.41, 1.439], [7.061, 9.633, 3.406], [3.723, 12.218, 6.897], [1.105, 8.832, 9.878], [3.615, 10.867, 9.761], [11.447, 10.979, 3.601], [0.373, 9.308, 6.899], [6.322, 0.297, 9.474], [3.658, 0.549, 12.227], [6.043, 9.825, 11.329], [5.383, 3.619, 9.436], [1.25, 4.242, 9.853], [3.681, 4.222, 7.779], [9.703, 3.679, 9.956], [5.087, 8.773, 4.456], [2.0, 6.271, 3.991], [5.116, 10.395, 6.182], [11.64, 4.095, 0.034], [1.139, 4.709, 2.323], [2.177, 2.755, 4.443], [10.392, 1.414, 6.003], [0.839, 11.777, 8.758]]}}, "structure_relaxed_by_dft": {"cubic_cell_side_angstrom": 12.243, "positions_angstrom": {"C": [[2.999, 9.084, 10.031], [10.259, 5.053, 11.325], [11.061, 2.735, 1.247], [0.489, 10.636, 10.226], [0.206, 7.625, 11.139], [10.402, 0.451, 11.196], [2.983, 1.959, 11.098], [1.196, 9.686, 0.86], [5.139, 1.798, 9.092], [10.624, 12.083, 2.266], [8.874, 10.094, 6.622], [2.504, 5.312, 10.731], [2.799, 12.085, 8.595], [5.498, 10.756, 9.622], [12.198, 5.427, 9.038], [0.846, 0.529, 0.208], [0.237, 1.258, 9.212], [2.282, 3.154, 8.583], [9.663, 0.723, 7.865], [11.989, 11.031, 7.316]], "H": [[6.468, 10.874, 0.017], [8.109, 7.317, 7.282], [11.652, 8.634, 5.987], [5.446, 2.203, 0.521], [9.276, 7.781, 2.06], [5.135, 0.389, 12.205], [5.116, 7.406, 10.492], [7.512, 0.541, 11.313], [1.652, 9.481, 6.128], [11.381, 7.952, 1.469], [7.587, 5.054, 2.525]], "N": [[9.935, 7.208, 9.384], [9.952, 10.28, 9.426], [0.534, 5.3, 0.77], [3.136, 11.224, 11.481], [10.728, 10.046, 12.212], [0.35, 3.323, 11.065], [0.644, 8.307, 8.272]], "Si": [[1.906, 0.964, 5.834], [7.675, 11.825, 3.893], [9.041, 6.061, 8.375], [2.11, 0.693, 1.698], [1.478, 6.404, 11.994], [10.598, 1.434, 9.54], [3.03, 6.083, 9.001], [2.857, 4.608, 5.493], [7.461, 4.28, 1.251], [7.362, 11.287, 6.133], [1.344, 11.072, 11.827], [4.297, 7.903, 9.324], [10.11, 11.041, 7.806], [12.096, 12.057, 5.667], [10.813, 4.583, 8.072], [9.463, 1.008, 3.374], [3.776, 9.416, 11.754], [5.543, 1.545, 7.257], [7.928, 8.845, 7.695], [1.336, 10.418, 2.632], [9.169, 10.034, 4.679], [11.208, 6.417, 10.301], [8.345, 5.644, 11.703], [0.73, 5.542, 5.871], [11.842, 3.154, 3.147], [2.521, 8.261, 1.047], [9.611, 10.845, 1.141], [0.947, 2.25, 7.643], [0.986, 6.594, 7.986], [8.768, 0.496, 12.168], [3.292, 1.644, 9.3], [2.942, 8.558, 3.378], [5.043, 3.558, 1.013], [1.085, 1.761, 11.001], [11.886, 8.779, 0.35], [10.916, 10.922, 10.735], [3.78, 3.852, 11.224], [8.398, 8.909, 1.634], [5.669, 9.43, 8.168], [7.853, 8.248, 11.651], [7.751, 0.668, 7.697], [2.877, 2.956, 2.192], [9.114, 8.749, 9.676], [11.362, 0.911, 0.731], [7.53, 4.658, 9.689], [11.619, 3.461, 6.257], [9.11, 2.426, 1.476], [7.096, 9.567, 3.446], [3.755, 12.17, 6.863], [1.077, 8.852, 9.879], [3.587, 10.855, 9.726], [11.419, 10.949, 3.625], [0.369, 9.325, 6.889], [6.225, 0.27, 9.363], [3.668, 0.567, 12.216], [6.028, 9.835, 11.286], [5.325, 3.654, 9.376], [1.21, 4.259, 9.844], [3.632, 4.269, 7.758], [9.681, 3.709, 9.972], [5.162, 8.526, 4.526], [2.001, 6.285, 3.989], [5.125, 10.334, 6.109], [11.627, 4.113, 0.063], [1.174, 4.701, 2.3], [2.077, 2.707, 4.318], [10.349, 1.421, 5.956], [0.824, 11.792, 8.746]]}}, "run_times": ["melt and quenches on learned NEPs in LAMMPS, and an anneal on PET-MAD-S 1.6, 6 runs (105 to 108 atoms): 7,854 to 8,297 s each on 4 vCPUs (AMD EPYC).", "r²SCAN+rVV10 relaxation in VASP, 6 runs (105 to 108 atoms): 601 to 1,022 s each on 16 vCPUs (AMD EPYC).", "r²SCAN response to a field in VASP, 2 runs (106 atoms): 2,432 to 3,316 s each on 16 vCPUs (AMD EPYC).", "r²SCAN response to a field in VASP (again, by damped steps, as the Born charges had missed their sum rule) (106 atoms): 9,460 s on 16 vCPUs (AMD EPYC).", "r²SCAN+rVV10 force constants in VASP, 2 runs (106 atoms): 659 to 1,065 s each on 16 vCPUs (AMD EPYC).", "r²SCAN+rVV10 elastic constants in VASP, 6 runs (105 to 108 atoms): 1,157 to 2,055 s each on 16 vCPUs (AMD EPYC).", "HSE06 levels in VASP, 4 runs (106 to 108 atoms): 121 to 1,079 s each on 16 vCPUs (AMD EPYC).", "r²SCAN optical spectrum in VASP, 4 runs (106 to 108 atoms): 512 to 825 s each on 16 vCPUs (AMD EPYC).", "r²SCAN response to a field in VASP, with no result, 2 runs: 95 to 96 s each on 16 vCPUs (AMD EPYC)."]}